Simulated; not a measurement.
{"formula": "CaIr2GaP", "space_group": "P4/nmm", "property": "Mössbauer parameters", "of": {"nucleus": "193Ir"}, "method": {"name": "r²SCAN", "program": "dft", "known_error": "These runs use's own PAW data, which differ from the ground state's."}, "notes": ["Spin–orbit coupling is left out, which can move the gradients at and beside Ir. In our tests it moved some heavy elements' by next to nothing, and Bi's in Bi₂Se₃ by over half."], "caution": "Some of these results are doubtful; see the notes after them.", "values": {"sites": {"Ir1": {"isomer_shift_mm_per_s": -0.66, "quadrupole_splitting_mm_per_s": null}, "Ir2": {"isomer_shift_mm_per_s": 1.1, "quadrupole_splitting_mm_per_s": -2.93, "Vzz_1e21_V_per_m2": -19.0, "asymmetry": 0, "Vzz_axis": "along c (towards a neighbouring P)"}}, "mean_isomer_shift_mm_per_s": 0.22}, "structure": {"origin_choice": 2, "cell": {"a": 4.019, "c": 10.367}, "sites": [["Ca", "2c", 0.25, 0.25, 0.2473], ["Ir", "2a", 0.75, 0.25, 0], ["Ir", "2c", 0.25, 0.25, 0.6512], ["Ga", "2b", 0.75, 0.25, 0.5], ["P", "2c", 0.25, 0.25, 0.8722]], "relaxed_in": "r²SCAN", "starting_structure": "a guess, made by putting other elements into another crystal's structure, and relaxing or resizing it with learned potentials"}, "ground_state": {"method": "r²SCAN", "program": "dft", "energy_above_hull_meV_per_atom": 3, "magnetic_order": "none"}, "notes_on_the_results": {"notes": ["The parameters are for atoms at rest. Velocities are for the γ ray of 73 keV. The splitting has the sign of eQVzz, for the ground level's tabulated quadrupole moment Q of +751 mb (Stone, IAEA, INDC(NDS)-0833, 2021). A site's number counts its element's sites in the structure's order.", "At Ir1 the calculation gives a quadrupole splitting of 0.00 mm/s, from Vzz = −0.022 along c and η = 0 (a coarser mesh of k-points changes it by 0.01 mm/s), with Vzz in 10²¹ V/m². The mesh changes the quadrupole splitting by more than its size, so it isn't given as a value.", "By Löwdin's projections in the DFT code, Ir1's d orbitals hold 8.08 electrons, and dxy + dx²−y² − (dxz + dyz)/2 − dz² is −0.22, with z along the axis of Vzz; Ir2's d orbitals hold 8.23 electrons, and dxy + dx²−y² − (dxz + dyz)/2 − dz² is +0.23, with z along the axis of Vzz. These counts move charge from anions to cations, so they compare only between sites with like neighbours, and to about 0.03 electron. A positive imbalance makes Vzz more positive, but uneven p orbitals, which aren't counted, often outweigh it.", "The isomer shift is against Ir metal, from the density at the nucleus by a straight line that is fitted to the measured shifts of 7 sites. So few sites make the known error itself unsure, and five of them are complex ions, which we calculated in salts of our own choice."]}, "run_times": {"this_property": ["r²SCAN single point with electric field gradients (10 atoms, 2,400 k-points): 98 s on 4 vCPUs (Intel Xeon).", "r²SCAN single point with electric field gradients on a coarser k-mesh as a check (10 atoms, 1,152 k-points): 37 s on 4 vCPUs (Intel Xeon).", "r²SCAN single point (10 atoms, 576 k-points): 27 s on 4 vCPUs (AMD EPYC).", "Together these used 11 vCPU-minutes."]}}